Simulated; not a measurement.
{"formula": "NaInSe2", "space_group": "R-3m", "property": "the band gap in LAK, TASK, mTASK or HLE17, semilocal stand-ins for a hybrid", "method": {"name": "a meta-GGA made for gaps, starting from the crystal as relaxed in r²SCAN", "program": "VASP 6.6.1", "settings": {"functional": "LAK"}, "run_in": "LAK", "in_general": "Each meta-GGA is self-consistent on the ground state's structure and magnetic order, without spin–orbit coupling. Against measured gaps, our mean signed errors for s–p semiconductors and for insulators over 4.5 eV were: TASK +0.1 and −0.5 eV, mTASK +0.4 and +0.5, LAK −0.2 and −2.4, HLE17 −0.3 and −1.7, and r²SCAN −0.6 and −2.5. All were low for oxides with empty d shells, and TASK averaged −0.7 in oxides and fluorides. VASP gives the levels, and our own scripts find the band edges. Any check in GPAW calls Libxc through a wrapper of our own for LAK and HLE17, and makes some of its PAW files afresh."}, "structure": {"cell": {"a": 3.997, "c": 20.88}, "sites": [["Na", "3a", 0, 0, 0], ["In", "3b", 0, 0, 0.5], ["Se", "6c", 0, 0, 0.2406]], "relaxed_in": "r²SCAN", "starting_structure": "a measured one from the Crystallography Open Database"}, "values": {"band_gap_in_LAK_in_eV": 1.78, "excess_of_the_least_direct_gap_over_the_band_gap_in_LAK_in_eV": 0.24}, "notes_on_the_results": {"notes": ["Band gap in LAK, by VASP, on the structure that r²SCAN gave: 1.78 eV, indirect, from a point near k = (0, 0.11, 0.94) to the zone-boundary point k = (0, 0.5, 1). The least direct gap is 2.02 eV, at the zone-boundary point k = (0, 0.5, 1). Here k is in the reciprocal axes of the conventional cell.", "Band gap in r²SCAN itself, by our DFT code in the ground state: 1.49 eV, indirect, from a point near k = (0, 0.13, 1.04) to the zone-boundary point k = (0, 0.5, 1)."]}, "run_times": {"this_calculation": ["VASP, LAK ground state and band-edge search (4 atoms, 108 k-points): 61 s on 16 vCPUs (Intel Xeon)."]}}